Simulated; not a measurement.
{"formula": "CsCu2F5", "space_group": "P2_1/c", "property": "magnetic ground state among collinear orders", "method": {"name": "r²SCAN+U (U = 3 eV on Cu)", "program": "dft", "known_error": "It can choose the wrong order, or give one to a crystal that really has none, and on three antiferromagnets of divalent Cu in our tests, r²SCAN with a U made the strongest coupling 1.3 to 1.9 times the measured one. Its competing phases and elements may have used any of our builds. Put on one zero, their energies agreed within 0.13 meV per atom in nine of ten, but about one magnetic run in fifty ended in another state."}, "notes": ["The moments are spins alone, and a site's is that within a sphere whose radius is about 0.4 of its atom's shortest bond.", "A label such as Cu1 counts that element's sites, in the structure's order.", "In our tests on five chlorides and bromides, the gap in r²SCAN with a U was up to 1.5 eV too narrow. We have tested no fluoride, whose gap may be several eV too narrow."], "caution": "Some of these results are doubtful; see the notes after them.", "structure": {"cell": {"a": 7.129, "b": 7.395, "c": 11.025, "beta": 122.15}, "sites": [["Cs", "4e", 0.1233, 0.0275, 0.3808], ["Cu", "2a", 0, 0, 0], ["Cu", "2b", 0.5, 0, 0], ["Cu", "4e", 0.4968, 0.2323, 0.7631], ["F", "4e", 0.1892, 0.0278, 0.9281], ["F", "4e", 0.1934, 0.221, 0.1533], ["F", "4e", 0.1988, 0.6761, 0.6469], ["F", "4e", 0.4261, 0.5236, 0.2566], ["F", "4e", 0.4793, 0.7481, 0.5286]], "relaxed_in": "r²SCAN+U (U = 3 eV on Cu)", "starting_structure": "a measured one from the Crystallography Open Database"}, "values": {"magnetic_order": "antiferromagnetic", "kind_of_order_is_decided_in_this_method": true, "net_moment_μB_per_formula_unit": 0.0, "site_moments_μB": {"Cu1": [0.81, -0.81], "Cu2": [0.78, -0.78], "Cu3": [0.78, -0.78], "F2": [0.05, -0.05], "F5": [0.05, -0.05]}, "list_of_orders": [{"order": "the ground state's order (spins opposed in none of the Cu2–Cu3 pairs at 3.12 Å, all at 3.53 Å, all of the Cu1–Cu3 pairs at 3.56 Å, all of the Cu1–Cu2 pairs at 3.56 Å, all of the Cu3–Cu3 pairs at 3.70 Å and all at 5.54 Å)", "energy_meV_per_magnetic_atom": -23}, {"order": "spins opposed in half of the Cu2–Cu3 pairs at 3.12 Å, half at 3.53 Å, half of the Cu1–Cu3 pairs at 3.56 Å, all of the Cu1–Cu2 pairs at 3.56 Å, all of the Cu3–Cu3 pairs at 3.70 Å and all at 5.54 Å", "energy_meV_per_magnetic_atom": -21}, {"order": "spins opposed in half of the Cu2–Cu3 pairs at 3.12 Å, half at 3.53 Å, half of the Cu1–Cu3 pairs at 3.56 Å, all of the Cu1–Cu2 pairs at 3.56 Å, all of the Cu3–Cu3 pairs at 3.70 Å and none at 5.54 Å", "energy_meV_per_magnetic_atom": -21}, {"order": "parallel spins", "energy_meV_per_magnetic_atom": 0}]}, "ground_state": {"method": "r²SCAN+U", "program": "dft", "energy_above_hull_meV_per_atom": 0}, "notes_on_the_results": {"notes": ["By their coarse meshes of k-points, the list's energies can be several meV off.", "Spins are parallel out to 3.12 Å, and opposed in all of the Cu2–Cu3 pairs at 3.52 Å and in all of the Cu1–Cu3 pairs at 3.56 Å. The pairs that F bridges at over 140° are Cu–F–Cu at 3.71 Å (146°), all opposed.", "This is the lowest state found from 51 collinear starts. The list's distances and energies, per Cu, are from rougher runs with fewer k-points, on the structure relaxed from parallel spins. With the two compared states relaxed and with the full k-points, this state lies 24 meV per Cu below parallel spins. The list leaves out further states, from −19.0 up.", "The electrons with a U may settle in several states, and this is the lowest that a search found in this cell."]}}